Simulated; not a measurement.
{"formula": "YScPd4Zn2", "space_group": "R-3m", "property": "Bader charges", "method": {"name": "r²SCAN, with Bader's analysis of the density", "program": "our DFT code", "known_error": "In our tests on over 100 crystals, our DFT code's and VASP's mean charges of an element differed by 0.01 e in the median, and by about 0.3 e at most, in perchlorates, where our DFT code's match a calculation with all the electrons."}, "notes": ["Sites are numbered by element in the order of the structure's list, and are given only where an element's atoms differ by 0.05 e or more.", "A Bader charge is not an oxidation state: in a salt it's usually smaller, and in an alloy it also counts how the atoms share the space.", "Our own script averages the atoms' charges, and gives any maximum of the density on a bond between two like atoms of a non-metal or metalloid to those atoms.", "Electrons between the atoms, as in an electride, count as an atom's unless the density has a maximum there."], "values": {"mean_charges_e": {"Y": 1.76, "Sc": 1.63, "Pd": -0.94, "Zn": 0.19}, "charges_of_unlike_sites_e": {"Pd1": -0.87, "Pd2": -1.02}, "mean_basin_volumes_Å3": {"Y": 14.6, "Sc": 9.9, "Pd": 20.9, "Zn": 14.1}}, "structure": {"cell": {"a": 4.433, "c": 24.007}, "sites": [["Y", "3a", 0, 0, 0], ["Sc", "3b", 0, 0, 0.5], ["Pd", "6c", 0, 0, 0.1248], ["Pd", "6c", 0, 0, 0.391], ["Zn", "6c", 0, 0, 0.2443]], "relaxed_in": "r²SCAN", "starting_structure": "a calculated one from the Alexandria database"}, "ground_state": {"method": "r²SCAN", "program": "our DFT code", "energy_above_hull_meV_per_atom": 56, "magnetic_order": "none"}, "run_times": {"this_property": ["Our DFT code, r²SCAN single point with Bader charges (8 atoms, 722 k-points): 22 s on 4 vCPUs (AMD EPYC)."]}}